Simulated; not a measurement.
{"defect": "interstitial O", "place": "1.4 Å into the amorphous Al₂O₃ from interface 1, the Ga face, (0001), of GaN under Al₂O₃", "stack": "Al₂O₃ on GaN(0001)", "series": ["interstitial O in a stack of Al₂O₃ on GaN(0001), by its depth at interface 1, the Ga face, (0001), of GaN under Al₂O₃"], "model": "The clean cell has 285 atoms and is 11.5 × 11.5 Å in the plane. It repeats 13 Å of GaN and 11 Å of amorphous Al₂O₃, with no vacuum. The cell is a periodic stack of 13 Å of GaN(0001), at its own r²SCAN lattice in the plane, and 11 Å of amorphous Al₂O₃, of about 3.2 g/cm³. The channel's two faces have 14 Ga–O, 12 N–Al, 3 N–H and 1 Ga–H bonds. The film has just enough oxygen to close every shell. The learned potentials NEP89 and PET-MAD melted the film and cooled it over about 110 ps, with restraints that kept the faces' chosen bonds, the layers and a small dipole, and hindered its crystallising. It was chosen from several such quenches for a clean gap and a weak field in the channel, in r²SCAN. r²SCAN made and undid 24 defects in it, to let it settle, and relaxed its atoms and its period. A real interface has many local structures, and this is only one model. The disorder of so small a cell leaves a built-in field of about 0.9 V/nm in the film, in HSE06, which shifts its levels with depth. The Al₂O₃ has partly ordered, following the crystal, with its O in five planes, so it is no true glass, though its band edges are taken as the glass's.", "method": "Plane-wave PAW DFT in our DFT code, with waves that fade out about a cutoff of 510 eV and end at 561, the one k-point (¼, ¼, ¼) and 0.01 eV of Gaussian smearing. The meta-GGA r²SCAN and the screened hybrid HSE06 each relaxed all the atoms, at a fixed lattice. The learned potential PET-MAD, which knows no charge, relaxed 80 starts near this site and proposed 31 forms. Rough neutral single points, and then the relaxed states' orbitals, suggested which charges could be stable with the Fermi level between about -0.4 and 4.8 eV on HSE06's scale below. No charge past ±4 was tried, nor past ±2 in a cell that differs from the clean one only by an O atom or an added H. r²SCAN relaxed the likeliest forms, and some that were built by rule, with the charge +2, +1, 0, −1 or −2. In each charge that it held, it also relaxed any new form among the lowest two that another learned potential found from those forms and 32 or more distortions. That search had two rounds, whose starts and forms are counted together, repeats included. The second had more and other distortions, and handed up to twice as many forms to r²SCAN. The search also started again from lower forms that other searches of this cell had reached. HSE06 relaxed the lowest of them and further starts, with the charge +2, +1, 0, −1 or −2. Each charge's lowest state was then solved again, in every functional, with a free spin and a search for lower electronic states. A charge counts only if it stays at the defect. Its periodic images are removed by this study's own solution of Komsa and Pasquarello's model, with a Gaussian charge and a fitted dipole between layers of calculated permittivity, lined up at the far atoms. As a check, HSE06 relaxed each state again in a cell of twice the area, without that search. A layer's band edges are calculated apart, in the same functional on a k-mesh, and lined up by the potential at its inner atoms. They are the bulk material's, and lack a thin layer's confinement, though a monolayer's are those of the lone sheet. A crystal's have r²SCAN's shift from spin–orbit coupling, which nothing else has, and a glass's lie in the tails of its bands. No energy has vibrations or temperature.", "known_errors": "Against 10 measured levels of dangling bonds at Si and SiC under SiO₂, HSE06 was 0.58 eV off on average (28% of the gap). That failed our check, as it did no better between like cases than predicting no change. On Si its +1/0 levels were on average 0.31 eV too low (28%), and its 0/−1 levels 0.13 eV too high (12%). On SiC those of a C adatom over a second-layer C, which may not be the measured centre, were 2.01 eV too high (62%). On the hollow site, which was tried afterwards, its +1/0 level was 0.43 eV too low (13%), and its 0/−1 level 0.92 eV too high (28%). Against 46 measured levels of main-group defects in bulk crystals, placed in the middle of such stacks' channels, HSE06 gave a value for 43, and was 0.13 eV off on average (7% of the gap). That missed our marks, but beat predicting no change between like cases. Against 24 measured levels of transition metals placed likewise, HSE06 was 0.18 eV off on average (13% of the gap). That passed our check. Against 9 measured levels in insulators, which are less surely assigned, HSE06 gave a value for 7, and was 0.54 eV off on average (8% of the insulator's calculated gap), mostly too low. That missed our marks, but beat predicting no change between like cases. Against 36 measured valence offsets at insulators, HSE06 was 0.73 eV off on average (36% of their size), mostly too low. That missed our marks, but beat predicting no change between like cases. HSE06's isotropic hyperfine couplings were a median of 22% from 9 measured ones. That missed our marks, but beat predicting no change between like cases. This stack's HSE06 barrier for holes from GaN into amorphous Al₂O₃, at its (0001) face, is 0.65 eV (60%) under the median of 5 laboratories' measurements, which span 1.4 eV. This stack's HSE06 barrier for holes from GaN into amorphous Al₂O₃, at its (000-1) face, is 0.56 eV (28%) under one laboratory's measurement. This stack's HSE06 barrier for electrons from GaN into amorphous Al₂O₃, at its (0001) face, is 0.40 eV (18%) under one laboratory's measurement. A 4×4 k-mesh moved r²SCAN's formation energies of seven defects by up to 0.03 eV (about 1%) in a stack on Si that is 12 Å wide, and a Si vacancy's by 0.18 eV (about 5%) in one of 11 Å. The search for forms had one round unless the method says two, and it can miss a lower one, above all in a glass. After one round, a harder search put some charge over 0.1 eV lower in r²SCAN in 18 of 70 random defects, by 0.55 eV on average (19% of those formation energies) and up to 1.3. After two, a third round did so in 8 of 50 others, by 0.47 eV on average (23% of those formation energies) and up to 1.0. A state with fewer than two unpaired electrons had our DFT code's light search for lower electronic states, and its standard one lowered none of 180 such states. In 139 defects, VASP's r²SCAN levels on the same structures differed by 0.02 eV on average (0.8% of the first layer's HSE06 gap).", "notes": ["In HSE06 these atoms have left their sites in the clean stack, by up to 3.4 Å: in charge +2, +1, 0 and −1, N125. The energies and levels of such a charge include that rearrangement.", "In HSE06's charge +1 and 0 the added atom has displaced one of the stack's own, which leaves O151 as the interstitial. ", "In HSE06's charge +2 and −1 the added atom has pushed one of the stack's own over 2 Å away. The place given is the added atom's, and the trap may lie several Å from it.", "A cell of twice the area moves HSE06's energy of charge −2 by +0.17 eV, so the values aren't converged to better than that.", "In charge +2 it lies 1.4 Å into the GaN from interface 1, the Ga face, (0001), of GaN under Al₂O₃.", "In charge −1 it lies 1.8 Å into the GaN from interface 1, the Ga face, (0001), of GaN under Al₂O₃.", "In charge −2 it lies 2.6 Å into the GaN from interface 1, the Ga face, (0001), of GaN under Al₂O₃.", "At a level outside the gap of GaN, one of the two charges would in time give its carrier to those bands. It stays at the defect here, since this thin cell's gap is wider or its own atoms hold it."], "conventions": "Edges, levels and orbitals count from each functional's own valence edge of GaN, where that layer comes nearest to the defect. A formation energy has the Fermi level there, and exchanges atoms with O₂ molecules. Atoms keep their numbers in the clean stack. The near atoms' places count from the defect's centre, with z across the layers. Each is at its periodic image nearest that, so a bond may cross the cell's edge. An IAO charge is an atom's charge in our DFT code's intrinsic atomic orbitals. A distortion includes any shift of whole layers against each other, which so small a cell can exaggerate.", "band_edges_eV": {"HSE06": {"GaN": {"valence": 0.0, "conduction": 3.21}, "amorphous Al₂O₃": {"valence": -0.41, "conduction": 5.03}}, "HISS": {"GaN": {"valence": 0.0, "conduction": 4.06}, "amorphous Al₂O₃": {"valence": -0.65, "conduction": 5.86}}, "TASK": {"GaN": {"valence": 0.0, "conduction": 3.11}, "amorphous Al₂O₃": {"valence": -0.25, "conduction": 5.87}}, "r²SCAN": {"GaN": {"valence": 0.0, "conduction": 2.36}, "amorphous Al₂O₃": {"valence": -0.14, "conduction": 4.23}}, "G₀W₀ from HSE06, in the bulk crystal, on HSE06's scale, with no like correction to the defect's levels": {"known_error": "G₀W₀'s edges aren't shown to be better than the hybrids'. It has no vertex terms or vibrations, its gap of Si is 1.41 eV, or 26% over the 1.12 measured at room temperature, and a start from r²SCAN made seven crystals' gaps 6 to 15% narrower.", "GaN": {"valence": -0.8, "conduction": 3.11}}}, "lowest held charges as the Fermi level rises through the gap of GaN": {"HSE06": ["+2", "+1", "0", "−2"], "HISS": ["+2", "+1", "0", "−2"], "TASK": ["+2", "+1", "0", "−2"], "r²SCAN": ["+2", "+1", "0", "−2"]}, "charge_transition_levels": [{"charges": "+2/+1", "eV": {"HSE06": 0.97, "HISS": 1.42, "TASK": 0.58, "r²SCAN": 0.46}, "against GaN": {"in the gap": ["HSE06", "HISS", "TASK", "r²SCAN"]}, "in_HSE06": {"both_charges_can_be_the_lowest": true, "mass_weighted_distortion_angstrom_root_u": 19.8, "note": "The two charges differ in their bonds, so the distortion and any relaxation energy include that rebonding, which may have a barrier.", "from the edges of GaN, eV": {"over_valence": 0.97, "under_conduction": 2.24}, "from the edges of amorphous Al₂O₃, eV": {"over_valence": 1.37, "under_conduction": 4.07}, "at the fixed atoms of charge +2": {"vertical_level_eV": 2.5, "relaxation_energy_eV": 1.54}, "eV in a cell of twice the area": 0.92}}, {"charges": "+1/0", "eV": {"HSE06": 1.57, "HISS": 1.92, "TASK": 1.57, "r²SCAN": 1.14}, "against GaN": {"in the gap": ["HSE06", "HISS", "TASK", "r²SCAN"]}, "in_HSE06": {"both_charges_can_be_the_lowest": true, "mass_weighted_distortion_angstrom_root_u": 14.0, "note": "The two charges differ in their bonds, so the distortion and any relaxation energy include that rebonding, which may have a barrier.", "from the edges of GaN, eV": {"over_valence": 1.57, "under_conduction": 1.64}, "from the edges of amorphous Al₂O₃, eV": {"over_valence": 1.97, "under_conduction": 3.46}, "at the fixed atoms of charge +1": {"vertical_level_eV": 3.4, "relaxation_energy_eV": 1.83}, "at the fixed atoms of charge 0": {"vertical_level_eV": -0.35, "relaxation_energy_eV": 1.92}, "eV in a cell of twice the area": 1.48}}, {"charges": "0/−1", "eV": {"HSE06": 3.3, "HISS": 3.77, "TASK": 2.19, "r²SCAN": 2.39}, "against GaN": {"over the conduction edge": ["HSE06", "r²SCAN"], "in the gap": ["HISS", "TASK"]}, "in_HSE06": {"both_charges_can_be_the_lowest": false, "mass_weighted_distortion_angstrom_root_u": 11.7, "note": "The two charges differ in their bonds, so the distortion and any relaxation energy include that rebonding, which may have a barrier.", "from the edges of GaN, eV": {"over_valence": 3.3, "under_conduction": -0.08}, "from the edges of amorphous Al₂O₃, eV": {"over_valence": 3.7, "under_conduction": 1.74}, "at the fixed atoms of charge −1": {"vertical_level_eV": 0.39, "relaxation_energy_eV": 2.91}, "eV in a cell of twice the area": 3.32}}, {"charges": "0/−2", "eV": {"HSE06": 2.81, "HISS": 3.33, "TASK": 2.07, "r²SCAN": 2.11}, "against GaN": {"in the gap": ["HSE06", "HISS", "TASK", "r²SCAN"]}, "in_HSE06": {"both_charges_can_be_the_lowest": true, "mass_weighted_distortion_angstrom_root_u": 13.2, "note": "The two charges differ in their bonds, so the distortion and any relaxation energy include that rebonding, which may have a barrier.", "from the edges of GaN, eV": {"over_valence": 2.81, "under_conduction": 0.4}, "from the edges of amorphous Al₂O₃, eV": {"over_valence": 3.22, "under_conduction": 2.22}, "eV in a cell of twice the area": 2.94}}, {"charges": "−1/−2", "eV": {"HSE06": 2.33, "HISS": 2.89, "TASK": 1.96, "r²SCAN": 1.84}, "against GaN": {"in the gap": ["HSE06", "HISS", "TASK", "r²SCAN"]}, "in_HSE06": {"both_charges_can_be_the_lowest": false, "mass_weighted_distortion_angstrom_root_u": 11.9, "note": "The two charges differ in their bonds, so the distortion and any relaxation energy include that rebonding, which may have a barrier.", "from the edges of GaN, eV": {"over_valence": 2.33, "under_conduction": 0.88}, "from the edges of amorphous Al₂O₃, eV": {"over_valence": 2.73, "under_conduction": 2.7}, "at the fixed atoms of charge −1": {"vertical_level_eV": 3.91, "relaxation_energy_eV": 1.58}, "at the fixed atoms of charge −2": {"vertical_level_eV": 0.72, "relaxation_energy_eV": 1.61}, "eV in a cell of twice the area": 2.56}}], "U = E(q+1) + E(q−1) − 2E(q), in eV, by q": {"+1": {"HSE06": 0.6, "HISS": 0.5, "TASK": 1.0, "r²SCAN": 0.68}, "0": {"HSE06": 1.73, "HISS": 1.84, "TASK": 0.62, "r²SCAN": 1.24}, "−1": {"HSE06": -0.97, "HISS": -0.88, "TASK": -0.24, "r²SCAN": -0.54}}, "charge_states": [{"charge": "+2", "formation_energy_eV": {"HSE06": -1.53, "HISS": -2.52, "r²SCAN": -0.63}, "in_HSE06": {"net_spin_moment_mu_B": 2, "atoms": [{"atom": "O286", "bonds_angstrom": {"Ga139": 1.995, "Ga143": 2.018, "Ga136": 2.052, "Ga110": 2.127}, "bond_angles_degrees": [103.6, 105.7, 107.3, 107.7, 110.4, 121.0], "iao_charge": -0.7}, {"atom": "N125", "bonds_angstrom": {"N134": 1.255, "Ga119": 1.962, "Ga150": 1.992}, "bond_angles_degrees": [110.6, 119.2, 130.1], "iao_charge": -0.28, "iao_charge_in_the_clean_stack": -0.85}, {"atom": "N134", "bonds_angstrom": {"N125": 1.255, "Ga139": 1.946, "Ga149": 1.992}, "bond_angles_degrees": [111.3, 116.3, 132.3], "iao_charge": -0.28, "iao_charge_in_the_clean_stack": -0.86}, {"atom": "Ga110", "bonds_angstrom": {"N94": 1.906, "N98": 1.909, "N91": 1.913, "O286": 2.127}, "bond_angles_degrees": [104.2, 107.0, 109.4, 110.3, 112.6, 112.9], "iao_charge": 0.92, "iao_charge_in_the_clean_stack": 0.86}, {"atom": "Ga119", "bonds_angstrom": {"N105": 1.901, "N104": 1.905, "N94": 1.917, "N125": 1.962}, "bond_angles_degrees": [93.0, 104.8, 106.0, 113.4, 116.7, 118.8], "iao_charge": 0.88, "iao_charge_in_the_clean_stack": 0.86}, {"atom": "Ga136", "bonds_angstrom": {"O151": 1.863, "N135": 1.931, "N121": 1.956, "O286": 2.052}, "bond_angles_degrees": [87.5, 103.0, 106.4, 109.4, 120.0, 127.4], "iao_charge": 1.0, "iao_charge_in_the_clean_stack": 0.94}, {"atom": "Ga139", "bonds_angstrom": {"O154": 1.856, "N124": 1.894, "N134": 1.946, "O286": 1.995}, "bond_angles_degrees": [93.9, 96.5, 105.4, 107.2, 117.4, 129.5], "iao_charge": 1.04, "iao_charge_in_the_clean_stack": 0.94}, {"atom": "Ga143", "bonds_angstrom": {"O158": 1.86, "N122": 1.905, "N129": 1.908, "O286": 2.018}, "bond_angles_degrees": [102.0, 106.9, 107.7, 110.9, 111.2, 117.9], "iao_charge": 0.99, "iao_charge_in_the_clean_stack": 0.94}], "new_bonds_angstrom": {"Ga110–O286": 2.13, "Ga119–N125": 1.96, "N125–N134": 1.26, "N125–Ga150": 1.99, "Ga136–O286": 2.05, "Ga139–O286": 2.0, "Ga143–O286": 2.02}, "broken_bonds_angstrom": {"Ga110–N125": 3.62, "Ga119–N134": 2.8, "N125–Ga136": 3.6, "N125–Ga139": 2.74, "N125–Ga143": 5.15, "N134–Ga150": 2.7}, "largest_move_of_a_host_atom_angstrom": {"within 5 Å": 3.21, "beyond": 0.38}, "hirshfeld_spins": {"N125": 0.74, "N134": 0.72}, "hyperfine_couplings_MHz": [{"atom": "Ga139", "isotope": "Ga-69", "isotropic": 129.5, "principal_values": [117.4, 118.7, 152.5]}, {"atom": "Ga149", "isotope": "Ga-69", "isotropic": 87.2, "principal_values": [76.2, 77.8, 107.7]}, {"atom": "Ga119", "isotope": "Ga-69", "isotropic": 55.3, "principal_values": [43.3, 44.6, 77.9]}, {"atom": "Ga150", "isotope": "Ga-69", "isotropic": 49.9, "principal_values": [37.1, 37.4, 75.2]}], "localised_orbitals": [{"eV": 2.18, "spin": "down", "filling": 0.0, "share_on_the_near_atoms": 0.78, "largest_shares": {"N125": 0.49, "N134": 0.17}}, {"eV": 2.46, "spin": "down", "filling": 0.0, "share_on_the_near_atoms": 0.74, "largest_shares": {"N134": 0.48, "N125": 0.19}}], "included_correction_for_periodic_images_eV": 0.4, "near_atoms_angstrom": {"O286": [-0.07, -0.44, 0.64], "Ga110": [-0.12, -0.31, -1.49], "Ga143": [1.72, 0.26, 1.24], "Ga136": [-1.46, 0.89, 1.37], "N98": [1.62, 0.24, -2.05], "N91": [-1.43, 0.97, -2.02], "Ga139": [-0.24, -2.19, 1.57], "N121": [-0.97, 2.64, 0.65], "N122": [2.05, 2.0, 0.55], "N94": [-0.54, -2.08, -2.05], "N129": [2.92, -1.02, 0.49], "Ga106": [-0.99, 2.74, -1.36], "Ga107": [2.08, 2.02, -1.42], "O151": [-1.09, 0.22, 3.06], "N135": [-3.17, 0.55, 0.54], "Ga114": [2.96, -1.04, -1.46], "N125": [-2.62, -2.32, 0.21], "O158": [1.65, 0.39, 3.1], "N124": [0.89, -3.38, 0.62], "N134": [-1.92, -2.99, 1.0], "Ga119": [-2.37, -2.55, -1.72], "Ga150": [-3.83, -1.09, 1.21], "O154": [-0.53, -2.55, 3.37], "N105": [-3.68, -1.24, -2.15], "N104": [-2.76, -4.38, -2.08], "Ga149": [-2.83, -4.69, 1.49]}}, "change of HSE06's formation energy in a cell of twice the area, eV": 0.05, "higher_forms_without_the_electronic_search": {"r²SCAN": [{"eV_higher": 0.31, "net_spin_moment_mu_B": 2, "new_bonds_angstrom": {"Ga110–O286": 2.07, "N125–N134": 1.27, "N125–Ga150": 2.02, "Ga136–O286": 2.04, "Ga139–O286": 2.0, "Ga143–O286": 1.96}, "broken_bonds_angstrom": {"Ga110–N125": 3.45, "N125–Ga136": 3.03, "N125–Ga143": 4.48, "N134–Ga139": 2.7, "N134–Ga150": 2.66}}, {"eV_higher": 0.72, "net_spin_moment_mu_B": 0, "new_bonds_angstrom": {"Ga110–O286": 2.04, "N125–N134": 1.25, "Ga136–O286": 2.01, "Ga139–O286": 2.07, "Ga143–O286": 1.93}, "broken_bonds_angstrom": {"Ga110–N125": 3.08, "N125–Ga136": 3.02, "N125–Ga143": 4.32, "N134–Ga139": 2.8, "N134–Ga150": 2.48}}, {"eV_higher": 0.75, "net_spin_moment_mu_B": 0, "new_bonds_angstrom": {"Ga110–O286": 1.94, "N125–O151": 1.45, "N125–O286": 1.44, "Ga136–O286": 1.93, "O155–Al213": 2.22, "Al178–O217": 2.18}, "broken_bonds_angstrom": {"Ga110–N125": 3.14, "N125–Ga136": 2.49, "O151–Al275": 2.7, "O225–Al252": 2.98}}, {"eV_higher": 1.05, "net_spin_moment_mu_B": 0, "new_bonds_angstrom": {"Ga110–O286": 2.13, "N125–O151": 1.25, "Ga136–O286": 2.01, "Ga139–O286": 2.14, "Ga143–O286": 2.0, "O155–Al213": 2.18, "Al178–O217": 2.1}, "broken_bonds_angstrom": {"Ga110–N125": 4.96, "N125–Ga139": 3.8, "N125–Ga143": 3.96, "Ga136–O151": 2.47, "O151–Al230": 2.56}}, {"eV_higher": 1.12, "net_spin_moment_mu_B": 0, "new_bonds_angstrom": {"Ga110–O286": 2.11, "N125–O151": 1.24, "N125–Al230": 2.01, "Ga136–O286": 2.0, "Ga139–O286": 2.14, "Ga143–O286": 2.02}, "broken_bonds_angstrom": {"Ga110–N125": 4.6, "N125–Ga139": 3.44, "N125–Ga143": 3.06, "Ga136–O151": 2.39, "O151–Al230": 2.68}}, {"eV_higher": 1.97, "net_spin_moment_mu_B": 0, "new_bonds_angstrom": {"Ga110–O286": 2.08, "N125–O151": 1.49, "N125–O286": 1.46, "Ga143–O286": 1.9}, "broken_bonds_angstrom": {"Ga110–N125": 3.09, "N125–Ga143": 2.81, "O151–Al275": 2.67}}, {"eV_higher": 2.45, "net_spin_moment_mu_B": 0, "new_bonds_angstrom": {"N129–O286": 1.35, "Ga142–O286": 1.94, "Ga143–O286": 1.94, "Al214–O238": 2.13}, "broken_bonds_angstrom": {"N129–Ga142": 2.63, "N129–Ga143": 2.73}}, {"eV_higher": 2.54, "net_spin_moment_mu_B": 0, "new_bonds_angstrom": {"N125–O286": 1.33, "Ga136–O286": 2.02, "Ga143–O286": 1.94}, "broken_bonds_angstrom": {"N125–Ga136": 2.63, "N125–Ga143": 2.74}}]}}, {"charge": "+1", "formation_energy_eV": {"HSE06": -0.56, "HISS": -1.1, "r²SCAN": -0.16}, "in_HSE06": {"net_spin_moment_mu_B": 1, "atoms": [{"atom": "O286", "bonds_angstrom": {"Ga143": 2.012, "Ga136": 2.076, "Ga139": 2.09, "Ga110": 2.121}, "bond_angles_degrees": [104.9, 106.6, 109.8, 109.8, 111.5, 113.9], "iao_charge": -0.69}, {"atom": "N125", "bonds_angstrom": {"O151": 1.377, "Ga136": 1.945, "Al186": 2.178}, "bond_angles_degrees": [96.0, 101.0, 163.0], "iao_charge": -0.23, "iao_charge_in_the_clean_stack": -0.85}, {"atom": "Ga110", "bonds_angstrom": {"N94": 1.912, "N91": 1.916, "N98": 1.917, "O286": 2.121}, "bond_angles_degrees": [106.1, 106.9, 108.7, 110.5, 111.6, 112.7], "iao_charge": 0.91, "iao_charge_in_the_clean_stack": 0.86}, {"atom": "Ga139", "bonds_angstrom": {"O154": 1.913, "N134": 1.914, "N124": 1.926, "O286": 2.09}, "bond_angles_degrees": [104.0, 104.2, 105.2, 110.0, 111.9, 121.5], "iao_charge": 1.0, "iao_charge_in_the_clean_stack": 0.94}, {"atom": "Ga143", "bonds_angstrom": {"O158": 1.863, "N129": 1.923, "N122": 1.927, "O286": 2.012}, "bond_angles_degrees": [107.1, 107.2, 108.8, 109.0, 109.9, 114.5], "iao_charge": 0.99, "iao_charge_in_the_clean_stack": 0.94}, {"atom": "Ga136", "bonds_angstrom": {"N135": 1.892, "N121": 1.907, "N125": 1.945, "O286": 2.076}, "bond_angles_degrees": [105.6, 105.9, 108.1, 108.2, 112.7, 115.9], "iao_charge": 0.94, "iao_charge_in_the_clean_stack": 0.94}, {"atom": "O151", "bonds_angstrom": {"N125": 1.377, "Al275": 1.913, "Al230": 1.961}, "bond_angles_degrees": [99.0, 111.2, 115.0], "iao_charge": -0.48, "iao_charge_in_the_clean_stack": -0.84}], "new_bonds_angstrom": {"Ga110–O286": 2.12, "N125–O151": 1.38, "N125–Al186": 2.18, "Ga136–O286": 2.08, "Ga139–O286": 2.09, "Ga143–O286": 2.01, "O155–Al213": 2.24, "Al178–O217": 2.1}, "broken_bonds_angstrom": {"Ga110–N125": 5.06, "N125–Ga139": 3.95, "N125–Ga143": 4.02, "Ga136–O151": 2.5}, "largest_move_of_a_host_atom_angstrom": {"within 5 Å": 3.4, "beyond": 0.38}, "hirshfeld_spins": {"N125": 0.72, "O151": 0.14}, "hyperfine_couplings_MHz": [{"atom": "Ga136", "isotope": "Ga-69", "isotropic": -128.4, "principal_values": [-134.0, -128.2, -123.2]}, {"atom": "N125", "isotope": "N-14", "isotropic": 38.0, "principal_values": [-6.2, -3.4, 123.4]}, {"atom": "O151", "isotope": "O-17", "isotropic": -10.7, "principal_values": [-60.4, 12.6, 15.7]}, {"atom": "Al275", "isotope": "Al-27", "isotropic": 31.2, "principal_values": [28.3, 28.6, 36.7]}], "localised_orbitals": [{"eV": 3.05, "spin": "down", "filling": 0.0, "share_on_the_near_atoms": 0.84, "largest_shares": {"N125": 0.65, "O151": 0.13}}], "included_correction_for_periodic_images_eV": 0.12, "near_atoms_angstrom": {"O286": [-0.2, -0.26, 0.67], "Ga110": [-0.17, -0.24, -1.45], "Ga143": [1.63, 0.28, 1.28], "Ga136": [-1.63, 1.16, 1.18], "N98": [1.59, 0.27, -2.04], "Ga139": [-0.64, -2.18, 1.35], "N91": [-1.47, 1.04, -2.03], "N122": [1.99, 2.03, 0.56], "N94": [-0.59, -2.02, -2.01], "N129": [2.88, -0.97, 0.51], "N121": [-1.04, 2.85, 0.53], "Ga107": [2.04, 2.06, -1.41], "N135": [-3.26, 0.53, 0.47], "Ga106": [-1.03, 2.84, -1.43], "Ga114": [2.93, -1.0, -1.43], "N124": [0.75, -3.28, 0.61], "O151": [-1.0, 0.07, 3.34], "N134": [-2.35, -2.57, 0.57], "O158": [1.65, 0.35, 3.14], "N125": [-1.84, 1.14, 3.12], "O154": [-0.66, -2.6, 3.22], "Al230": [0.43, 0.54, 4.59], "Al275": [-1.78, -1.38, 4.31], "Al186": [-2.5, 1.57, 5.14]}}, "change of HSE06's formation energy in a cell of twice the area, eV": 0.01, "higher_forms_without_the_electronic_search": {"r²SCAN": [{"eV_higher": 0.3, "net_spin_moment_mu_B": 1, "new_bonds_angstrom": {"Ga110–O286": 1.96, "N125–O151": 1.35, "N125–Al230": 2.0, "Ga136–O286": 2.01, "Ga139–O151": 2.12, "Ga139–O286": 2.27, "Ga143–O286": 1.98}, "broken_bonds_angstrom": {"Ga110–N125": 4.52, "N125–Ga139": 3.22, "N125–Ga143": 3.06, "Ga136–O151": 2.46, "O151–Al230": 2.61}}, {"eV_higher": 0.49, "net_spin_moment_mu_B": 1, "new_bonds_angstrom": {"Ga110–O286": 1.93, "N125–O151": 1.36, "N125–Al275": 1.9, "Ga136–O286": 1.93, "Ga143–O286": 1.95, "O155–Al213": 2.22}, "broken_bonds_angstrom": {"Ga110–N125": 4.46, "N125–Ga136": 2.55, "N125–Ga143": 3.32, "O151–Al275": 2.87}}, {"eV_higher": 0.57, "net_spin_moment_mu_B": 1, "new_bonds_angstrom": {"Ga110–O286": 1.86, "N125–O151": 1.32, "Ga136–O286": 1.95, "Ga143–O286": 1.92, "O155–Al213": 2.24, "Al178–O217": 2.16}, "broken_bonds_angstrom": {"Ga110–N125": 3.96, "N125–Ga143": 2.92, "Ga136–O151": 2.82}}, {"eV_higher": 0.63, "net_spin_moment_mu_B": 1, "new_bonds_angstrom": {"Ga110–O286": 2.08, "Ga119–N125": 1.85, "N125–N134": 1.34, "N125–Ga150": 1.88, "Ga136–O286": 2.04, "Ga139–O286": 2.03, "Ga143–O286": 2.0}, "broken_bonds_angstrom": {"Ga110–N125": 3.63, "Ga119–N134": 2.76, "N125–Ga136": 3.61, "N125–Ga139": 2.74, "N125–Ga143": 5.18, "N134–Ga150": 2.64}}, {"eV_higher": 0.66, "net_spin_moment_mu_B": 1, "new_bonds_angstrom": {"Ga110–O286": 1.94, "N125–O286": 1.37, "Ga136–O286": 1.99}, "broken_bonds_angstrom": {"Ga110–N125": 2.85, "N125–Ga136": 2.63}}, {"eV_higher": 0.78, "net_spin_moment_mu_B": 1, "new_bonds_angstrom": {"Ga110–O286": 2.03, "N125–N134": 1.37, "N125–Ga150": 2.01, "Ga136–O286": 2.02, "Ga139–O286": 2.1, "Ga143–O286": 1.92}, "broken_bonds_angstrom": {"Ga110–N125": 3.08, "N125–Ga136": 2.89, "N125–Ga143": 4.31, "N134–Ga139": 2.75}}, {"eV_higher": 0.93, "net_spin_moment_mu_B": 1, "new_bonds_angstrom": {"N125–O286": 1.36, "Ga139–O286": 1.93, "Ga143–O286": 1.95}, "broken_bonds_angstrom": {"N125–Ga139": 2.74, "N125–Ga143": 2.62}}, {"eV_higher": 1.13, "net_spin_moment_mu_B": 1, "new_bonds_angstrom": {"N129–O286": 1.36, "Ga142–O286": 1.94, "Ga143–O286": 1.93, "Al214–O238": 2.13}, "broken_bonds_angstrom": {"N129–Ga142": 2.64, "N129–Ga143": 2.73}}, {"eV_higher": 1.19, "net_spin_moment_mu_B": 1, "new_bonds_angstrom": {"N125–O286": 1.35, "Ga136–O286": 2.02, "Ga139–O286": 1.92}, "broken_bonds_angstrom": {"N125–Ga136": 2.64, "N125–Ga139": 2.8}}, {"eV_higher": 3.67, "net_spin_moment_mu_B": 1, "new_bonds_angstrom": {"Ga110–O286": 2.14, "N125–O151": 1.43, "N125–O286": 1.53, "Ga143–O286": 1.88, "O155–Al213": 2.17}, "broken_bonds_angstrom": {"Ga110–N125": 3.24, "N125–Ga143": 2.93, "Ga136–O151": 2.53}}]}}, {"charge": "0", "in_HSE06": {"net_spin_moment_mu_B": 0, "atoms": [{"atom": "O286", "bonds_angstrom": {"Ga110": 1.795, "Ga136": 1.908, "Ga143": 1.998}, "bond_angles_degrees": [98.1, 118.9, 136.6], "iao_charge": -0.78}, {"atom": "Ga110", "bonds_angstrom": {"O286": 1.795, "N98": 1.916, "N94": 1.919, "N91": 1.932}, "bond_angles_degrees": [97.0, 99.7, 107.7, 115.4, 116.2, 116.8], "iao_charge": 0.92, "iao_charge_in_the_clean_stack": 0.86}, {"atom": "N125", "bonds_angstrom": {"O151": 1.415, "Ga136": 1.919, "Ga139": 1.984, "Ga143": 2.185}, "bond_angles_degrees": [91.7, 98.2, 107.7, 114.3, 118.1, 123.2], "iao_charge": -0.46, "iao_charge_in_the_clean_stack": -0.85}, {"atom": "Ga136", "bonds_angstrom": {"O286": 1.908, "N135": 1.918, "N125": 1.919, "N121": 1.947}, "bond_angles_degrees": [71.3, 104.5, 109.7, 117.6, 117.9, 128.1], "iao_charge": 0.94, "iao_charge_in_the_clean_stack": 0.94}, {"atom": "O151", "bonds_angstrom": {"N125": 1.415, "Al275": 1.851, "Al230": 1.91}, "bond_angles_degrees": [112.2, 115.6, 126.2], "iao_charge": -0.52, "iao_charge_in_the_clean_stack": -0.84}, {"atom": "O181", "bonds_angstrom": {"Al196": 1.779, "Al252": 1.852, "Al209": 1.93}, "bond_angles_degrees": [100.1, 107.2, 130.7], "iao_charge": -0.89, "iao_charge_in_the_clean_stack": -0.89}, {"atom": "Al213", "bonds_angstrom": {"O212": 1.767, "O152": 1.789, "O155": 1.822, "O238": 1.836}, "bond_angles_degrees": [90.6, 106.4, 107.3, 110.3, 119.0, 122.8], "iao_charge": 1.34, "iao_charge_in_the_clean_stack": 1.32}, {"atom": "O197", "bonds_angstrom": {"Al178": 1.655, "Al230": 1.705}, "bond_angles_degrees": [156.1], "iao_charge": -0.94, "iao_charge_in_the_clean_stack": -0.89}], "new_bonds_angstrom": {"Ga110–O286": 1.8, "N125–O151": 1.42, "Ga136–O286": 1.91, "Ga143–O286": 2.0, "O155–Al213": 1.82, "O181–Al209": 1.93}, "broken_bonds_angstrom": {"Ga110–N125": 3.96, "Ga136–O151": 2.87, "O181–Al213": 3.07, "O197–Al275": 3.12}, "largest_move_of_a_host_atom_angstrom": {"within 5 Å": 1.63, "beyond": 0.91}, "localised_orbitals": [{"eV": -0.19, "spin": "both", "filling": 1.0, "share_on_the_near_atoms": 0.54, "largest_shares": {"N125": 0.33, "O151": 0.24}}], "included_correction_for_periodic_images_eV": 0.0, "near_atoms_angstrom": {"O286": [0.0, 0.0, 0.0], "Ga110": [-0.12, -0.21, -1.78], "Ga136": [-1.39, 0.94, 0.91], "Ga143": [1.46, 0.28, 1.34], "N125": [-0.5, -0.22, 2.16], "Ga139": [-0.64, -2.07, 1.46], "N98": [1.68, 0.32, -2.19], "N91": [-1.49, 1.09, -2.17], "N122": [2.0, 2.06, 0.59], "N94": [-0.59, -2.04, -2.12], "N129": [2.84, -0.94, 0.54], "N121": [-1.02, 2.82, 0.55], "Ga107": [2.04, 2.05, -1.4], "N135": [-3.2, 0.53, 0.43], "Ga106": [-1.02, 2.83, -1.45], "N124": [0.71, -3.23, 0.62], "Ga114": [2.91, -0.96, -1.43], "O151": [-0.83, -0.09, 3.53], "Al230": [0.46, 0.84, 4.6], "O152": [0.56, 3.56, 3.11], "Al275": [-1.97, -1.42, 4.11], "O155": [3.42, 3.18, 2.98], "Al213": [2.01, 3.33, 4.13], "O197": [0.53, -0.45, 5.71], "O212": [1.73, 2.05, 5.31], "Al196": [4.62, 3.81], "O181": [-0.47, 4.43, 5.55], "Al178": [0.24, -1.24, 7.14], "Al252": [-0.75, 3.0, 6.69], "O238": [2.84, 4.72, 5.0], "Al209": [-1.01, -5.66, 6.48]}}, "change of HSE06's formation energy in a cell of twice the area, eV": -0.08, "higher_forms_without_the_electronic_search": {"HSE06": [{"eV_higher": 0.31, "net_spin_moment_mu_B": 0, "new_bonds_angstrom": {"Ga110–O286": 1.8, "N125–O286": 1.43, "Ga143–O286": 2.06, "O155–Al213": 1.83, "O181–Al209": 1.93}, "broken_bonds_angstrom": {"Ga110–N125": 3.01, "O181–Al213": 3.11}}], "r²SCAN": [{"eV_higher": 0.25, "net_spin_moment_mu_B": 0, "new_bonds_angstrom": {"Ga110–O286": 1.8, "N125–O286": 1.46, "Ga143–O286": 2.05, "O155–Al213": 1.84, "O181–Al209": 1.93}, "broken_bonds_angstrom": {"Ga110–N125": 3.03, "O181–Al213": 3.08}}, {"eV_higher": 0.36, "net_spin_moment_mu_B": 0, "new_bonds_angstrom": {"Ga109–O286": 1.83, "N124–O286": 1.49, "Ga138–O286": 1.89}, "broken_bonds_angstrom": {"Ga109–N124": 3.11}}, {"eV_higher": 0.4, "net_spin_moment_mu_B": 0, "new_bonds_angstrom": {"Ga110–O286": 1.8, "N125–O286": 1.45, "Ga139–O286": 2.12}, "broken_bonds_angstrom": {"Ga110–N125": 3.01}}, {"eV_higher": 0.43, "net_spin_moment_mu_B": 0, "new_bonds_angstrom": {"Ga110–O286": 1.87, "N125–O286": 1.45, "Ga136–O286": 1.87}, "broken_bonds_angstrom": {"Ga110–N125": 2.44, "N125–Ga136": 2.84}}, {"eV_higher": 0.53, "net_spin_moment_mu_B": 0, "new_bonds_angstrom": {"Ga109–O286": 1.81, "N124–O286": 1.48, "Ga139–O286": 2.02}, "broken_bonds_angstrom": {"Ga109–N124": 3.03}}, {"eV_higher": 0.86, "net_spin_moment_mu_B": 0, "new_bonds_angstrom": {"N98–O286": 1.46, "Ga107–O286": 2.03, "Ga110–O286": 1.8}, "broken_bonds_angstrom": {"N98–Ga110": 2.95}}, {"eV_higher": 1.32, "net_spin_moment_mu_B": 2, "new_bonds_angstrom": {"Ga110–O286": 1.87, "Ga136–O286": 1.9, "Ga143–O286": 2.04, "O155–Al213": 1.84, "O181–Al209": 1.94}, "broken_bonds_angstrom": {"Ga110–N125": 3.83, "N125–Ga136": 3.19, "O181–Al213": 3.15}}, {"eV_higher": 2.22, "net_spin_moment_mu_B": 2, "new_bonds_angstrom": {"Ga106–O286": 1.82, "Ga110–O286": 2.14, "Ga136–O286": 2.29, "O155–Al213": 1.83, "O181–Al209": 1.93}, "broken_bonds_angstrom": {"Ga106–N121": 3.16, "O181–Al213": 3.14}}]}}, {"charge": "−1", "formation_energy_eV": {"HSE06": 4.3, "HISS": 4.59, "r²SCAN": 3.37}, "in_HSE06": {"net_spin_moment_mu_B": 1, "atoms": [{"atom": "O286", "bonds_angstrom": {"Ga110": 1.853, "Ga136": 1.884, "Ga143": 2.04}, "bond_angles_degrees": [107.6, 118.7, 126.9], "iao_charge": -0.76}, {"atom": "N125", "bonds_angstrom": {"Ga139": 1.871, "Ga143": 1.881, "Ga142": 2.035}, "bond_angles_degrees": [98.7, 99.1, 120.4], "iao_charge": -0.62, "iao_charge_in_the_clean_stack": -0.85}, {"atom": "Ga110", "bonds_angstrom": {"O286": 1.853, "N98": 1.928, "N91": 1.93, "N94": 1.935}, "bond_angles_degrees": [100.9, 105.6, 111.1, 112.5, 113.0, 113.0], "iao_charge": 0.92, "iao_charge_in_the_clean_stack": 0.86}, {"atom": "Ga136", "bonds_angstrom": {"O286": 1.884, "O151": 1.899, "N135": 1.935, "N121": 1.975}, "bond_angles_degrees": [97.9, 100.9, 105.7, 107.0, 117.2, 124.7], "iao_charge": 0.99, "iao_charge_in_the_clean_stack": 0.94}, {"atom": "O181", "bonds_angstrom": {"Al196": 1.771, "Al252": 1.84, "Al209": 1.922}, "bond_angles_degrees": [101.1, 111.0, 127.1], "iao_charge": -0.89, "iao_charge_in_the_clean_stack": -0.89}, {"atom": "Al213", "bonds_angstrom": {"O212": 1.806, "O152": 1.808, "O155": 1.831, "O238": 1.874}, "bond_angles_degrees": [87.8, 103.3, 106.5, 109.2, 114.8, 133.2], "iao_charge": 1.3, "iao_charge_in_the_clean_stack": 1.32}], "new_bonds_angstrom": {"Ga110–O286": 1.85, "N125–Ga142": 2.04, "Ga136–O286": 1.88, "Ga143–O286": 2.04, "O155–Al213": 1.83, "O181–Al209": 1.92}, "broken_bonds_angstrom": {"Ga110–N125": 3.97, "N125–Ga136": 3.54, "O181–Al213": 3.25}, "largest_move_of_a_host_atom_angstrom": {"within 5 Å": 2.13}, "hirshfeld_spins": {"N125": 0.74}, "hyperfine_couplings_MHz": [{"atom": "Ga139", "isotope": "Ga-69", "isotropic": -190.3, "principal_values": [-195.9, -191.0, -183.9]}, {"atom": "Ga143", "isotope": "Ga-69", "isotropic": -154.4, "principal_values": [-163.3, -158.3, -141.7]}, {"atom": "Ga142", "isotope": "Ga-69", "isotropic": -108.0, "principal_values": [-116.3, -113.9, -93.7]}, {"atom": "N125", "isotope": "N-14", "isotropic": 33.0, "principal_values": [-5.9, -5.1, 109.9]}], "localised_orbitals": [{"eV": 0.5, "spin": "down", "filling": 1.0, "share_on_the_near_atoms": 0.62, "largest_shares": {"N125": 0.34, "N129": 0.12, "N124": 0.1, "Ga139": 0.07}}, {"eV": 0.71, "spin": "down", "filling": 1.0, "share_on_the_near_atoms": 0.69, "largest_shares": {"N125": 0.47, "O286": 0.08}}, {"eV": 3.79, "spin": "down", "filling": 0.0, "share_on_the_near_atoms": 0.76, "largest_shares": {"N125": 0.6}}], "included_correction_for_periodic_images_eV": 0.02, "near_atoms_angstrom": {"O286": [-0.13, 0.04, 0.29], "Ga110": [-0.11, -0.22, -1.55], "Ga143": [1.65, 0.21, 1.27], "Ga136": [-1.42, 0.97, 1.29], "N125": [1.08, -1.4, 2.05], "N98": [1.67, 0.27, -2.12], "Ga139": [-0.47, -2.25, 1.44], "N91": [-1.44, 1.05, -2.11], "N122": [2.06, 2.02, 0.58], "N94": [-0.53, -2.04, -2.06], "N121": [-1.0, 2.79, 0.64], "N129": [3.03, -0.96, 0.4], "Ga107": [2.09, 2.02, -1.39], "O151": [-1.06, 0.33, 3.04], "N135": [-3.15, 0.53, 0.53], "Ga106": [-0.99, 2.79, -1.37], "Ga114": [2.99, -1.01, -1.49], "N124": [0.78, -3.47, 0.49], "Ga142": [2.46, -2.66, 1.24], "O152": [0.58, 3.48, 3.14], "Al213": [2.05, 3.06, 4.11], "O155": [3.47, 3.12, 2.95], "O212": [1.59, 1.93, 5.43], "Al196": [-0.78, 4.55, 3.82], "O181": [-0.49, 4.46, 5.56], "O238": [2.83, 4.51, 5.02], "Al252": [-0.78, 3.02, 6.67], "Al209": [-1.01, -5.63, 6.5]}}, "change of HSE06's formation energy in a cell of twice the area, eV": -0.06, "higher_forms_without_the_electronic_search": {"HSE06": [{"eV_higher": 0.4, "net_spin_moment_mu_B": 1, "new_bonds_angstrom": {"Ga110–O286": 1.8, "Ga136–O286": 2.1, "Ga143–O286": 2.08, "O155–Al213": 1.82, "O181–Al209": 1.92}, "broken_bonds_angstrom": {"Ga110–N125": 3.25, "O181–Al213": 3.18}}], "r²SCAN": [{"eV_higher": 0.44, "net_spin_moment_mu_B": 1, "new_bonds_angstrom": {"Ga110–O286": 1.8, "Ga136–O286": 2.1, "Ga143–O286": 2.09, "O155–Al213": 1.83, "O181–Al209": 1.93}, "broken_bonds_angstrom": {"Ga110–N125": 3.25, "O181–Al213": 3.14}}, {"eV_higher": 0.73, "net_spin_moment_mu_B": 1, "new_bonds_angstrom": {"Ga106–O286": 1.89, "Ga107–O286": 1.97, "Ga110–O286": 1.9, "O155–Al213": 1.82, "O181–Al209": 1.93}, "broken_bonds_angstrom": {"O181–Al213": 3.13}}, {"eV_higher": 1.22, "net_spin_moment_mu_B": 1, "new_bonds_angstrom": {"Ga107–O286": 1.89, "Ga110–O286": 1.78, "Ga143–O286": 2.11, "O155–Al213": 2.14}, "broken_bonds_angstrom": {"N98–Ga110": 3.02}}]}}, {"charge": "−2", "formation_energy_eV": {"HSE06": 6.63, "HISS": 7.47, "r²SCAN": 5.21}, "in_HSE06": {"net_spin_moment_mu_B": 0, "atoms": [{"atom": "O286", "bonds_angstrom": {"Ga106": 1.875, "Ga110": 1.885, "Ga107": 1.903}, "bond_angles_degrees": [103.1, 103.6, 104.4], "iao_charge": -0.84}, {"atom": "O181", "bonds_angstrom": {"Al196": 1.774, "Al252": 1.857, "Al209": 1.919}, "bond_angles_degrees": [100.5, 113.7, 127.5], "iao_charge": -0.89, "iao_charge_in_the_clean_stack": -0.89}, {"atom": "Al213", "bonds_angstrom": {"O152": 1.765, "O212": 1.797, "O155": 1.809, "O238": 1.825}, "bond_angles_degrees": [90.0, 107.8, 109.4, 111.7, 116.9, 120.6], "iao_charge": 1.33, "iao_charge_in_the_clean_stack": 1.32}, {"atom": "Al196", "bonds_angstrom": {"O181": 1.774, "O163": 1.829, "O153": 1.832, "O152": 1.834}, "bond_angles_degrees": [94.8, 103.3, 106.1, 115.8, 117.2, 117.9], "iao_charge": 1.35, "iao_charge_in_the_clean_stack": 1.33}, {"atom": "O234", "bonds_angstrom": {"Al276": 1.735, "Al189": 1.793, "Al209": 1.813}, "bond_angles_degrees": [98.3, 125.2, 130.9], "iao_charge": -0.91, "iao_charge_in_the_clean_stack": -0.86}], "new_bonds_angstrom": {"Ga106–O286": 1.88, "Ga107–O286": 1.9, "Ga110–O286": 1.89, "O155–Al213": 1.81, "O181–Al209": 1.92}, "broken_bonds_angstrom": {"O181–Al213": 3.21, "Al196–O234": 2.53}, "largest_move_of_a_host_atom_angstrom": {"within 5 Å": 0.24, "beyond": 0.74}, "localised_orbitals": [{"spin": "both", "filling": 1.0, "share_on_the_near_atoms": 0.76, "largest_shares": {"O286": 0.33, "N125": 0.15, "N92": 0.14}}, {"eV": 0.92, "spin": "both", "filling": 1.0, "share_on_the_near_atoms": 0.79, "largest_shares": {"O286": 0.33, "N121": 0.12, "N122": 0.1, "N91": 0.09}}, {"spin": "both", "filling": 1.0, "share_on_the_near_atoms": 0.8, "largest_shares": {"O286": 0.38, "N91": 0.1, "N98": 0.09, "N121": 0.07}}], "included_correction_for_periodic_images_eV": 0.32, "near_atoms_angstrom": {"N125": [-0.1, -0.51, 0.72], "Ga110": [-0.08, -0.19, -1.34], "O286": [0.31, 1.47, -0.55], "Ga143": [1.62, 0.25, 1.19], "Ga136": [-1.33, 0.91, 1.28], "Ga139": [-0.56, -2.21, 1.31], "N98": [1.73, 0.16, -2.16], "N91": [-1.53, 0.96, -2.17], "N94": [-0.53, -2.05, -2.02], "Ga107": [1.97, 1.97, -1.34], "Ga106": [-0.91, 2.66, -1.33], "N122": [2.23, 2.05, 0.72], "N121": [-1.08, 2.83, 0.83], "N129": [2.96, -1.01, 0.49], "N135": [-3.12, 0.51, 0.51], "Ga114": [2.99, -1.05, -1.46], "N124": [0.81, -3.41, 0.6], "O152": [0.62, 3.51, 3.17], "Al276": [-0.07, -4.01, 3.94], "O155": [3.52, 3.16, 3.05], "Al213": [2.08, 3.26, 4.14], "O163": [-2.42, 4.13, 3.16], "O212": [1.78, 1.86, 5.22], "Al196": [-0.75, 4.55, 3.8], "O153": [0.21, -5.41, 2.9], "O234": [-1.29, -4.85, 4.85], "O181": [-0.53, 4.51, 5.55], "Al252": [-0.79, 3.07, 6.7], "Al189": [-3.07, -4.6, 4.94], "O238": [2.85, 4.65, 5.03], "Al209": [-1.05, -5.59, 6.49]}}, "change of HSE06's formation energy in a cell of twice the area, eV": 0.17, "higher_forms_without_the_electronic_search": {"r²SCAN": [{"eV_higher": 0.46, "net_spin_moment_mu_B": 0, "new_bonds_angstrom": {"Ga110–O286": 1.84, "N125–Ga142": 1.97, "Ga136–O286": 1.88, "Ga143–O286": 2.03, "O155–Al213": 1.86, "O158–Al213": 1.99, "O181–Al209": 1.92, "Al226–O260": 2.17}, "broken_bonds_angstrom": {"Ga110–N125": 4.11, "N125–Ga136": 3.55, "Ga143–O158": 2.38, "O181–Al213": 3.32, "Al196–O234": 2.44}}]}}], "to_add_to_HSE06's_formation_energies_eV": {"with O from amorphous Al₂O₃ that is in equilibrium with the element Al": 5.0}, "agreement_of_the_functionals": {"formation_energies_of_one_sign": "5 of 5"}, "run_times": ["r²SCAN relaxation in our DFT code, 58 runs (285 to 286 atoms): 79 to 1,023 s each on 16 vCPUs (AMD EPYC, Intel Xeon).", "search of the defect's forms with the learned potential PET-MAD, 2 runs (286 atoms): 571 to 790 s each on 16 vCPUs (AMD EPYC).", "r²SCAN single point with a search for lower states in our DFT code, 11 runs (285 to 286 atoms): 141 to 790 s each on 16 vCPUs (AMD EPYC, Intel Xeon).", "r²SCAN rough single points on the proposed forms in our DFT code, 8 runs (286 atoms): 124 to 182 s each on 16 vCPUs (AMD EPYC).", "relaxations with a learned potential, and not DFT, 10 runs (286 atoms): 5 to 19 s each on one shared H100.", "HSE06 relaxation in our DFT code, 4 runs (285 to 286 atoms): 342 to 744 s each on 16 vCPUs (AMD EPYC, Intel Xeon).", "HSE06 single point with a search for lower states in our DFT code, 9 runs (285 to 286 atoms): 611 to 3,324 s each on 32 vCPUs (AMD EPYC, Intel Xeon).", "HSE06 relaxation in our DFT code, 3 runs (286 atoms): 370 to 1,099 s each on 32 vCPUs (AMD EPYC, AMD EPYC 9755, Intel Xeon).", "r²SCAN relaxation in our DFT code, 3 runs (285 to 286 atoms): 11 to 16 s each on one H100.", "HSE06 relaxation in our DFT code, 7 runs (286 to 571 atoms): 20 to 101 s each on one H100.", "HSE06 single point with a search for lower states in our DFT code, 5 runs (286 atoms): 40 to 132 s each on one H100.", "HISS single point with a search for lower states in our DFT code, 4 runs (285 to 286 atoms): 607 to 1,851 s each on 32 vCPUs (AMD EPYC, Intel Xeon).", "HISS single point with a search for lower states in our DFT code, 2 runs (286 atoms): 61 to 68 s each on one H100.", "TASK single point with a search for lower states in our DFT code, 4 runs (285 to 286 atoms): 132 to 1,259 s each on 16 vCPUs (AMD EPYC, Intel Xeon).", "TASK single point with a search for lower states in our DFT code, 2 runs (286 atoms): 13 to 18 s each on one H100.", "HSE06 relaxation in our DFT code (570 atoms): 684 s on 60 vCPUs (Intel Xeon)."]}